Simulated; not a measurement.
{"formula": "Ba2MgGa2P4", "space_group": "C2/m", "property": "self-trapping of a carrier as a small polaron", "of": {"carrier": "hole"}, "method": {"name": "r²SCAN supercell at one k-point, searched from several distortions in PBEsol, with the carrier's self-interaction avoided by taking its energy from an orbital of the distorted, neutral cell and its forces from a run with a twentieth of it", "program": "VASP 6.6.1, with our DFT code for the permittivities", "known_error": "In 34 cases in oxides and halides, of which only three were free holes, it agreed with measurement on whether a carrier traps itself."}, "notes": ["A starting distortion around a single atom was calculated for P, and for no other element.", "Only a few of the crystal's bonds and sites were distorted, so a trap elsewhere isn't ruled out."], "structure": {"cell": {"a": 15.57, "b": 3.944, "c": 7.37, "beta": 108.85}, "sites": [["Ba", "4i", 0.1223, 0, 0.5443], ["Mg", "2a", 0, 0, 0], ["Ga", "4i", 0.3335, 0, 0.0152], ["P", "4i", 0.214, 0, 0.1839], ["P", "4i", 0.4794, 0, 0.2307]], "relaxed_in": "r²SCAN", "starting_structure": "a calculated one from the Alexandria database"}, "values": {"trapping_energy_eV": 0.0}, "ground_state": {"method": "r²SCAN", "program": "our DFT code", "energy_above_hull_meV_per_atom": 72, "magnetic_order": "none"}, "notes_on_the_results": {"notes": ["The supercell has 54 atoms, and its images lie 10.6 Å apart. In that cell, at one mean-value k-point, away from Γ, VASP relaxed two starting distortions with PBEsol, in which none bound the hole, and then the likeliest of them with r²SCAN. In r²SCAN, at that k-point, the undistorted cell's highest filled orbital is 80% on P and 13% on Ba, counting only what lies within spheres about the atoms.", "No self-trapped hole was found. From the likeliest starting structure it spread too far to count as localised in both functionals, even when the forces that it exerts on the atoms were artificially increased. So the trapping energy is given as 0. A large polaron, wider than the cell, isn't ruled out.", "The remaining notes are on the crystal's structure and ground state.", "At its size, the gap in r²SCAN is typically 20 to 40% too narrow, by our tests, and can be under half the real one."]}, "run_times": {"this_property": ["Our DFT code, r²SCAN single point (9 atoms, 48 k-points): 11 s on 4 vCPUs (AMD EPYC).", "Our DFT code, r²SCAN DFPT Γ-point phonons, permittivity and Born charges with their ground state (9 atoms, 135 k-points, 450-point k-mesh for the density and further k-points of its own for the field's response): 72 s on 16 vCPUs (AMD EPYC).", "pydefect, finite-size charge corrections: 2 s on 4 vCPUs (AMD EPYC)."]}}